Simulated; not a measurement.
{"formula": "Ba3P3O10Cl", "space_group": "Pca2_1", "property": "the gap in a hybrid whose exact exchange follows the crystal's screening at every distance", "method": {"name": "a range-separated dielectric-dependent hybrid, starting from the crystal as relaxed in r²SCAN", "program": "dft", "run_in": "DD-RSH-CAM with spin–orbit coupling", "in_general": "DD-RSH-CAM (Chen et al., 2018, Phys. Rev. Materials 2, 073803) has full exact exchange at short range, and at long range a share 1/ε∞, by r²SCAN. Elements beyond Ni bring spin–orbit coupling, except beside some lanthanides. Zero-point motion is omitted. On 37 semiconductors without O or Cu, at measured cells, its mean error was 0.16 eV, and plain HSE06's 0.22. Many oxides' gaps are 0.5 to 1 eV too wide. The DFT code gives the permittivity, the screening and the levels. Our own scripts fit the range, and find the band edges, taking levels between the k-mesh's points from a like hybrid of shorter range."}, "notes": ["The DFT code calculated the crystal as relaxed in r²SCAN, with no atom moved, and made its orbitals self-consistent in the dielectric-dependent hybrid DD-RSH-CAM. Here its share of exact exchange falls from 100% at short range to 36.8% at long range, and the rest is PBE's. The share is half way down when two electrons are 0.35 Å apart."], "structure": {"cell": {"a": 14.265, "b": 5.607, "c": 14.203}, "sites": [["Ba", "4a", 0.0582, 0.0126, 0], ["Ba", "4a", 0.1838, 0.5013, 0.4265], ["Ba", "4a", 0.2027, 0.9981, 0.7127], ["P", "4a", 0.0327, 0.4997, 0.6537], ["P", "4a", 0.0833, 0.5132, 0.8605], ["P", "4a", 0.1789, 0.4904, 0.1306], ["O", "4a", 0.0085, 0.5159, 0.9361], ["O", "4a", 0.0243, 0.5377, 0.7637], ["O", "4a", 0.0484, 0.2415, 0.6315], ["O", "4a", 0.0686, 0.4099, 0.1247], ["O", "4a", 0.0988, 0.6769, 0.6103], ["O", "4a", 0.1381, 0.2809, 0.8577], ["O", "4a", 0.1469, 0.731, 0.8652], ["O", "4a", 0.1864, 0.7347, 0.0854], ["O", "4a", 0.2096, 0.4855, 0.2322], ["O", "4a", 0.2219, 0.2904, 0.072], ["Cl", "4a", 0.1204, 0.9979, 0.3605]], "relaxed_in": "r²SCAN", "starting_structure": "a measured one from the Crystallography Open Database"}, "values": {"band_gap_by_DD-RSH-CAM_in_eV": 9.39, "excess_of_the_least_direct_gap_over_the_band_gap_by_DD-RSH-CAM_in_eV": 0, "electronic_permittivity_by_r²SCAN": 2.72, "inverse_range_of_the_screening_in_Å⁻¹": 1.36}, "notes_on_the_results": {"notes": ["The share at long range is the inverse of the electronic permittivity, which by perturbation theory in r²SCAN is 2.72, the mean of the principal values 2.70, 2.70 and 2.75.", "The inverse range, μ = 1.36 Å⁻¹, is fitted to the screening, as calculated at 2596 wavevectors in the random-phase approximation on r²SCAN's bands.", "Band gap in DD-RSH-CAM, with spin–orbit coupling: 9.39 eV, direct, at Γ. Without the coupling the band gap is the same."]}, "run_times": {"this_calculation": ["r²SCAN DFPT permittivity and Born charges with their ground state (68 atoms, 8 k-points, further k-points of its own for the field's response): 6.8 min on 16 vCPUs (Intel Xeon).", "RPA@r²SCAN dielectric matrix at one q-point with its ground state (68 atoms, 2 k-points, 4,739 empty bands, 100 eV screening cutoff): 40 min on 16 vCPUs (Intel Xeon).", "DD-RSH-CAM single point (68 atoms, 4 k-points): 4.8 min on 32 vCPUs (Intel Xeon).", "DD-RSH-CAM's screened stand-in single point with band energies (68 atoms, 4 k-points, bands at 6 k-points): 8.0 min on 32 vCPUs (AMD EPYC).", "r²SCAN+SOC single point with band energies (68 atoms, 6 k-points, with a search for the band edges over many further k-points): 2.7 min on 16 vCPUs (AMD EPYC).", "DD-RSH-CAM+SOC single point (68 atoms, 4 k-points): 2.2 h on 32 vCPUs (AMD EPYC).", "Together these used 91 vCPU-hours."]}}